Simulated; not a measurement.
{"formula": "ZnBeTe2", "space_group": "Pmn2_1", "property": "point defect", "of": {"defect": "Te vacancy", "site": ["Te", "2a", 0, 0.1013, 0.3837]}, "method": {"name": "DD-RSH-CAM supercell at one k-point, with the atoms held where r²SCAN+rVV10 left them after a search in PBEsol, and corrected for its size", "program": "VASP 6.6.1, with our DFT code for the band gap and the permittivities, and pydefect 0.10.1 for the correction", "known_error": "Seven anion vacancies' levels were 0.2 eV from measured ones on average."}, "notes": ["Charges from +2 to −4 were calculated, in a supercell of 48 atoms whose images lie 9.9 Å apart. There, at one mean-value k-point, away from Γ, VASP relaxed 24 defect structures with PBEsol, and then, with r²SCAN+rVV10, the best at each charge that the defect held. A relaxation stops, often at its first step in the second functional, once it is predicted to gain under 4 meV more in the first or 8 meV in the second, and that gain is counted. One that runs out of steps may have up to 50 meV left. The size correction (after Kumagai and Oba) uses a static permittivity of 9.0 to 9.3 by axis. Of two sites it is on the one that is lowest at a charge of +2, by 0.39 eV in PBEsol. Its other charges were started only there, and on another site its levels may differ.", "VASP then ran DD-RSH-CAM on seven of the defect's structures and on the perfect cell, with the atoms held. Those are the states that were stable in r²SCAN or might become so, and the hybrid hasn't tested any other charge. The valence-band top is the perfect cell's highest level, moved by r²SCAN's step from its k-point to the true top, and the gap of 2.9 eV is DD-RSH-CAM's by our DFT code. These values leave out spin–orbit coupling, which narrows the ground state's gap by 0.25 eV. DD-RSH-CAM's share of exact exchange falls from 100% at short range to 14% at long range, which is the inverse of the crystal's electronic permittivity, and is half way between at 0.4 Å.", "The remaining notes are on the crystal's structure and ground state.", "The gap in r²SCAN+rVV10 is typically 20 to 30% too narrow, by our tests.", "With spin–orbit coupling a gap in r²SCAN+rVV10 is usually too narrow, so it needn't be nearer the real one than the gap without."], "caution": "Some of these results are doubtful; see the notes after them.", "values": {"host_band_gap_eV": 2.87, "stable_charges": [2, 0, -2], "further_charges_may_be_stable": true, "transition_levels": [{"charges": "+2/0", "above_valence_band_eV": 0.52, "below_conduction_band_eV": 2.35}, {"charges": "0/-2", "above_valence_band_eV": 1.96, "below_conduction_band_eV": 0.91}]}, "structure": {"cell": {"a": 4.121, "b": 7.19, "c": 6.796}, "sites": [["Zn", "2a", 0, 0.0901, 0], ["Be", "2a", 0, 0.4222, 0.4972], ["Te", "2a", 0, 0.1013, 0.3837], ["Te", "2a", 0, 0.4316, 0.8623]], "relaxed_in": "r²SCAN+rVV10", "starting_structure": "a calculated one from the Alexandria database"}, "ground_state": {"method": "r²SCAN+rVV10", "program": "our DFT code", "energy_above_hull_meV_per_atom": 24, "magnetic_order": "none"}, "notes_on_the_results": {"notes": ["The study in r²SCAN has these doubts. A charge more negative than −2 would be unusual for this defect, and isn't counted. Its last electrons may be trapped on the host's atoms beside it. With the Fermi level at the conduction-band bottom, Zn on Te's site and a distant vacancy of Zn together cost 1.1 eV less, so there this vacancy may turn into such a pair. Whether a charge more negative than −2 is stable isn't known, since that turns on an energy that this method can't give. The hybrid ran only on its structures, so a level beside a charge of −3 isn't settled here either.", "As the Fermi level rises through the gap, the defect's charge goes from +2 to 0, then −2. (+2/0) lies 0.52 eV above the valence-band top and 2.35 eV below the conduction-band bottom. It takes more than one electron at once (negative U), and there the charge +1 lies 0.38 eV higher. (0/−2) lies 1.96 eV above the valence-band top and 0.91 eV below the conduction-band bottom. It takes more than one electron at once (negative U), and there the charge −1 lies 0.10 eV higher.", "Counting from the valence-band top, the study from r²SCAN+rVV10's energies, in HSE06's gap of 2.6 eV, has (+2/0) at 0.34 eV; (0/−2) at 1.61 eV; (−2/−3) at 2.53 eV. That puts (+2/0) 2.23 eV, (0/−2) 0.97 eV and (−2/−3) 0.04 eV below HSE06's conduction-band bottom. Not all of that study's levels are settled.", "At a charge of +2, its nearest Be (at first 2.43 Å away) moves about 0.55 Å outwards, and its 3 nearest Zn (at first 2.60 Å away) move about 0.5 Å outwards. At a charge of 0, its nearest Be (at first 2.43 Å away) moves about 0.5 Å outwards, and its 3 nearest Zn (at first 2.60 Å away) move about 0.7 Å inwards. At a charge of −2, one Zn atom nearby moves 2.6 Å, into the empty site, and then has 1 Be at 2.19 Å and 2 Zn at 2.54 Å.", "At a charge of −1, DD-RSH-CAM leaves a force of 1.0 eV/Å, net of any in the perfect cell, on an atom of a localised state that misses being stable by 0.10 eV, so that state might gain up to some tenths of an eV by relaxing.", "At a charge of −2 it has in effect become Zn on Te's site beside a vacancy of Zn. No barrier to that change was calculated, so a plain vacancy may persist, with other levels. Only the nearest neighbours are listed, so longer bonds may be left out."]}, "run_times": {"this_property": ["Our DFT code, r²SCAN DFPT permittivity and Born charges with their ground state (8 atoms, 72 k-points, further k-points of its own for the field's response): 33 s on 16 vCPUs (AMD EPYC).", "Our DFT code, RPA@r²SCAN dielectric matrix at one q-point with its ground state (8 atoms, 2 k-points, 840 empty bands, 150 eV screening cutoff): 15 s on 16 vCPUs (AMD EPYC).", "Our DFT code, DD-RSH-CAM single point (8 atoms, 54 k-points): 39 s on 16 vCPUs (AMD EPYC).", "Our DFT code, DD-RSH-CAM's screened stand-in single point with band energies (8 atoms, 54 k-points, bands at 3 k-points): 54 s on 16 vCPUs (AMD EPYC).", "Our DFT code, r²SCAN single point, 2 runs (8 atoms): 4 s (54 k-points) and 10 s (180 k-points) on 4 vCPUs (AMD EPYC).", "Our DFT code, r²SCAN single point with band energies, 4 runs (8 atoms, 54 k-points): from 6 s (bands at 7 k-points) to 14 s (bands at 78 k-points) on 4 vCPUs (AMD EPYC), summing to 34 s.", "Our DFT code, HSE06 single point with band energies (8 atoms, 54 k-points, bands at 3 k-points): 48 s on 16 vCPUs (AMD EPYC).", "Our DFT code, r²SCAN single point with band energies (8 atoms, 108 k-points, bands at 4 k-points): 16 s on 4 vCPUs (AMD EPYC).", "Our DFT code, r²SCAN DFPT Γ-point phonons, permittivity and Born charges with their ground state (8 atoms, 72 k-points, further k-points of its own for the field's response): 38 s on 16 vCPUs (AMD EPYC).", "pydefect, finite-size charge corrections, 32 runs: 2 to 3 s each on 4 vCPUs, summing to 65 s.", "Its runs, timed or not, include those on the perfect crystal, and the semilocal search for the defect's structures."]}}